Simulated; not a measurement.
{"formula": "SrFeN3", "space_group": "Cmcm", "property": "relaxed structure and formation energy", "method": {"name": "r²SCAN", "program": "dft", "known_error": "On compounds other than oxides and halides in our tests, it missed measured formation enthalpies by 0.06 eV per atom and volumes by 1.6% on average. Its competing phases and elements may have used one too. Put on one zero, their energies agreed within 0.13 meV per atom in nine of ten, but about one magnetic run in fifty ended in another state."}, "notes": ["A learned potential took the relaxation's first steps, and DFT finished it. No distortion of lower symmetry was looked for, except any that an order of spins or orbitals brings, so the crystal may be unstable against one.", "The hull is built from a list of measured and predicted phases of these elements, in the same method. Most of those were relaxed by a learned potential and then loosely by DFT, which in a few left the potential's cell as it was.", "In our tests the cohesive energies of 22 transition metals missed by 0.4 eV per atom on average, and a compound carries its elements' errors in proportion.", "A label such as N1 counts that element's sites, in the structure's order.", "Our list of phases has no other structure of this formula, so none was compared.", "r²SCAN can choose the wrong magnetic order, or give one to a crystal that really has none."], "caution": "Some of these results are doubtful; see the notes after them.", "structure": {"cell": {"a": 4.071, "b": 11.979, "c": 5.662}, "sites": [["Sr", "4c", 0, 0.3828, 0.25], ["Fe", "4c", 0, 0.0933, 0.25], ["N", "4a", 0, 0, 0], ["N", "8g", 0.1509, 0.6917, 0.25]], "relaxed_in": "r²SCAN", "before_relaxation": {"source": "a calculated one from the Alexandria database", "space_group": "Cmcm", "cell": {"a": 4.034, "b": 12.06, "c": 5.588}, "sites": [["Sr", "4c", 0, 0.3747, 0.25], ["Fe", "4c", 0, 0.0869, 0.25], ["N", "4a", 0, 0, 0], ["N", "8g", 0.1544, 0.6873, 0.25]]}}, "values": {"formation_energy_eV_per_atom": -0.498, "energy_above_hull_meV_per_atom": 0, "cohesive_energy_eV_per_atom": 4.66, "band_gap_eV": 0.19, "gap_is_direct": false, "least_direct_gap_eV": 0.42, "density_g_per_cm3": 4.46, "volume_Å3_per_atom": 13.81, "magnetic_order": "antiferromagnetic", "kind_of_order_is_decided_in_this_method": true, "net_moment_μB_per_formula_unit": 0.0, "dimensions_of_bonding": 3, "is_polar": false, "nearest_neighbours_Å": {"N–N": 1.23, "Fe–N": 1.8, "Sr–N": 2.69}, "neighbours": {"Sr": "10 N (2 at 2.69, 4 at 2.85 and 4 at 3.03 Å) [2 more N at 3.50 Å]", "Fe": "4 N (2 at 1.80 and 2 at 1.85 Å) [FeN₄ tetrahedron, angles 101 to 113°]", "N1": "2 Fe at 1.80 Å (180° apart) and 4 Sr at 2.85 Å", "N2": "1 N at 1.23 Å, 1 Fe at 1.85 Å (N–N–Fe 140°) and 3 Sr (1 at 2.69 and 2 at 3.03 Å)"}, "shortest_distances_of_other_pairs_Å": {"Sr–Fe": 3.24, "Fe–Fe": 3.61, "Sr–Sr": 3.99}, "lowest_mixture_of_other_formulas": [{"formula": "Sr3Fe3N5", "space_group": "P-1", "share_of_atoms": 0.733, "formation_energy_eV_per_atom": -0.65, "structure_is_from": "the Materials Project"}, {"formula": "N2", "space_group": "Pa-3", "share_of_atoms": 0.267, "formation_energy_eV_per_atom": -0.016, "structure_is_from": "the Materials Project"}], "energy_above_that_mixture_meV_per_atom": -17}, "notes_on_the_results": {"notes": ["In a separate calculation of its elastic constants at 0 K, a strain lowered the structure's energy, so it came out mechanically unstable. These values are for it undistorted.", "The formation energy is relative to fcc Sr (ferromagnetic in r²SCAN, unlike the real metal; the moments lower it by about 8 meV per atom), ferromagnetic bcc Fe and N₂ molecules.", "The relaxed crystal is itself among the listed phases, one from Alexandria.", "The band gap is indirect, from a point near k = (0.28, 0.95, 0) to Γ. The least direct gap lies at Γ. Here k is in the reciprocal axes of the conventional cell.", "Calculated moments can open a gap as narrow as this crystal's in one that is really a metal, as r²SCAN's do in TaSe₂, though a real gap may also be wider."]}, "run_times": {"relaxation_and_ground_state": ["The learned potential PET-OMat, first guess at the structure, which DFT may not use (10 atoms): 7 s on 4 vCPUs (Intel Xeon).", "r²SCAN single point, 11 runs (10 atoms): from 9 s (72 k-points, spin-polarised) to 29 s (320 k-points, spin-polarised, light settings) on 4 vCPUs (AMD EPYC), summing to 3.2 min.", "r²SCAN single point, 21 runs (spin-polarised): from 8 s (10 atoms, 420 k-points, light settings) to 18 s (20 atoms, 192 k-points, light settings) on 16 vCPUs (AMD EPYC), summing to 4.2 min.", "r²SCAN relaxation, 7 runs (spin-polarised): from 15 s (10 atoms, 270 k-points, 7 steps) to 58 s (20 atoms, 160 k-points, 11 steps) on 16 vCPUs (AMD EPYC), summing to 2.7 min.", "r²SCAN single point with band energies, 2 runs (10 atoms, 320 k-points, spin-polarised): 15 s (bands at 21 k-points) and 23 s (bands at 191 k-points) on 16 vCPUs (AMD EPYC).", "r²SCAN single point with band energies (10 atoms, 320 k-points, bands at 10 k-points, spin-polarised): 25 s on 4 vCPUs (AMD EPYC).", "Together these used 2.3 vCPU-hours."]}}